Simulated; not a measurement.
{"formula": "MgNi3C", "space_group": "Pm-3m", "property": "sound speeds, the Debye temperature, and rough estimates of the thermal conductivity", "method": {"name": "Christoffel's equation for sound, starting from the crystal as relaxed in BEEF-vdW", "program": "VASP 6.6.1", "run_in": "BEEF-vdW", "by_quantity": ["Debye temperature, longitudinal speed of sound, transverse speed of sound: BEEF-vdW, from the elastic constants"], "in_general": "The elastic constants, from strained cells in the ground state's own method, give the speeds and the Debye temperature. Cahill's model gives the conductivity of a glass, and Slack's formula a rough one for the crystal, with no scattering calculated and the anharmonicity guessed from Poisson's ratio. In our test on 51 measured crystals, with r²SCAN's elastic constants, Slack's was typically off by a factor of 2.6, either way. The ground state's own program gives the stresses. Our own scripts fit the elastic constants to them, and apply the published formulas."}, "values": {"longitudinal_sound_speed_of_a_polycrystal_in_km/s": 6.18, "shear_sound_speed_of_a_polycrystal_in_km/s": 2.94, "Debye_mean_of_the_sound_speeds_in_km/s": 3.23, "highest_sound_speed_in_any_direction_in_km/s": 6.91, "lowest_sound_speed_in_any_direction_in_km/s": 2.38, "acoustic_impedance_of_a_polycrystal_in_MRayl": 38.5, "Debye_temperature_from_the_elastic_constants_in_K": 429, "least_lattice_thermal_conductivity_at_300_K_by_Cahill's_model_in_W/(m_K)": 1.12, "lattice_thermal_conductivity_at_300_K_by_Slack's_formula_in_W/(m_K)": null}, "structure": {"cell": {"a": 3.84}, "sites": [["Mg", "1a", 0, 0, 0], ["Ni", "3c", 0, 0.5, 0.5], ["C", "1b", 0.5, 0.5, 0.5]], "relaxed_in": "BEEF-vdW", "starting_structure": "a calculated one from the Materials Project"}, "notes_on_the_results": {"notes": ["Sound, from the elastic constants by VASP's BEEF-vdW: in a polycrystal 6.18 km/s lengthwise and 2.94 in shear, from a bulk modulus of 166 GPa, a shear modulus of 54.0 GPa and a density of 6.23 g/cm³. Its acoustic impedance is 38.5 MRayl.", "The three waves' speeds in km/s are 6.91, 2.38 and 2.38 along a. Over all directions they range from 2.38 to 6.91.", "Debye temperature: 429 K, from a mean speed of 3.23 km/s, which is over the single crystal's directions and weights the slowest waves most.", "Cahill's model gives 1.12 W/(m K) at 300 K for the conductivity that its lattice would have as a glass, which is roughly the least that it could have.", "In BEEF-vdW it is a metal, whose electrons carry and scatter heat, so Slack's estimate is left out."]}, "run_times": {"this_calculation": ["The learned potential PET-OMat, finite-difference Hessian to precondition DFT's relaxation, 2 runs (5 atoms): 1 s each on 4 vCPUs (AMD EPYC).", "VASP, BEEF-vdW relaxation in a fixed cell for the elastic constants, 2 runs (5 atoms, 18×18×18 k-mesh, 1 step): 3.6 to 6.6 min each on 16 vCPUs.", "Together these used 2.7 vCPU-hours."]}}